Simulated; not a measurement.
{"formula": "CaPd5Ga2", "space_group": "Immm", "property": "electric field gradients and quadrupole couplings", "method": {"name": "r²SCAN", "program": "our DFT code", "known_error": "In our tests on 74 crystals, 83 quadrupole couplings of various elements lay typically 10% from the measured ones, and within 25% four times in five, though small ones can be far off."}, "notes": ["The gradients are for atoms at rest. Vzz is the tensor's principal value of largest size. A coupling is the size of eQVzz/h, for the isotope's tabulated quadrupole moment Q (Stone, IAEA, INDC(NDS)-0833, 2021). A site's number counts its element's sites in the structure's order."], "caution": "Some of these results are doubtful; see the notes after them.", "values": {"sites": {"Ca": {"Vzz_1e21_V_per_m2": 1.35, "asymmetry": 0.13, "isotope": "43Ca", "quadrupole_coupling_size_MHz": 1.33, "highest_NQR_line_MHz": 0.285}, "Pd1": {"Vzz_1e21_V_per_m2": -6.55, "asymmetry": 0.62, "isotope": "105Pd", "quadrupole_coupling_size_MHz": 105, "highest_NQR_line_MHz": 29.4}, "Pd2": {"Vzz_1e21_V_per_m2": 5.79, "asymmetry": 0.73, "isotope": "105Pd", "quadrupole_coupling_size_MHz": 92.4, "highest_NQR_line_MHz": 25.6}, "Ga": {"Vzz_1e21_V_per_m2": 4.83, "asymmetry": 0.89, "Vzz_axis": "along a", "isotope": "69Ga", "quadrupole_coupling_size_MHz": 20.0, "highest_NQR_line_MHz": 11.2}}}, "structure": {"cell": {"a": 3.888, "b": 7.051, "c": 10.088}, "sites": [["Ca", "2a", 0, 0, 0], ["Pd", "2d", 0.5, 0, 0.5], ["Pd", "8l", 0, 0.1975, 0.357], ["Ga", "4j", 0.5, 0, 0.2587]], "relaxed_in": "r²SCAN", "starting_structure": "a calculated one from the Alexandria database"}, "ground_state": {"method": "r²SCAN", "program": "our DFT code", "energy_above_hull_meV_per_atom": 50, "magnetic_order": "none"}, "notes_on_the_results": {"notes": ["By Löwdin's projections, Ga's p orbital along the axis of Vzz holds 0.65 electrons, and the two across it 0.77 each on average. These counts move charge from anions to cations, so they compare only between sites with like neighbours, and to about 0.03 electron. In our tests an imbalance of under 0.2 electron followed the gradient poorly.", "The gradient at Pd1 and Pd2 is what is left of large parts that cancel. In our repeats of gradients over 0.3 × 10²¹ V/m² that passed our other checks, our DFT code's and VASP's sizes differed by over a quarter at 3 of 36 sites of Pd and 12 of 55 of Pt.", "At Ca, Pd1 and Pd2, a coarser mesh of k-points may change the gradient by up to a quarter, or by 0.04 × 10²¹ V/m² where it is small.", "Where the asymmetry is near 1, Vzz's sign and axis say little."]}, "run_times": {"this_property": ["Our DFT code, r²SCAN single point with electric field gradients, 2 runs (8 atoms): 14 s (1,536 k-points) and 20 s (3,072 k-points) on 16 vCPUs (AMD EPYC).", "Our DFT code, r²SCAN single point (8 atoms, 640 k-points): 22 s on 4 vCPUs (AMD EPYC).", "Together these used 11 vCPU-minutes."]}}